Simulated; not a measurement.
{"formula": "CuAlTeSe", "space_group": "I2_12_12_1", "property": "second-order optical susceptibility", "method": {"name": "r²SCAN perturbation theory to third order, for the electrons at low frequency with the ions held", "program": "The DFT code, with our own scripts for the figures over directions", "known_error": "In our tests on CdTe, ZnGeP₂, GaAs and ZnO, whose gaps in r²SCAN are under 1.5 eV, the largest entries were 1.2, 1.2, 1.35 and 3.2 times those measured with infrared light (ZnO's by Zu et al., arXiv:2304.14532), and a smaller entry was far rougher."}, "notes": ["The response has local fields but no excitons, and keeps r²SCAN's own gap, which is about 1.2 eV on its k-mesh, though a mesh can miss the band edges.", "d is half of χ⁽²⁾, in Voigt's notation with x, y and z along a, b and c. Symmetry, and Kleinman's at low frequency, gives the entries that aren't listed, and all change sign in the inverted crystal.", "A powder's d is Kurtz and Perry's root mean square over orientations, which ignores phase matching. The largest d is a size, without its sign.", "Miller's ratio is the powder's d over the cube of the mean linear susceptibility.", "Copper's filled 3d levels lie too high in r²SCAN, which often makes the gap far too narrow, so the electrons' response may be several times too large.", "A direction in square brackets is a lattice vector's.", "The values leave out spin–orbit coupling.", "The remaining notes are on the crystal's structure and ground state.", "r²SCAN puts Cu's and Ag's filled d levels too high, so such a compound's gap is typically 0.6 to 1.1 eV too narrow, and can close.", "With spin–orbit coupling a gap in r²SCAN is usually too narrow, so it needn't be nearer the real one than the gap without."], "structure": {"cell": {"a": 5.835, "b": 5.831, "c": 11.495}, "sites": [["Cu", "4c", 0, 0.25, 0.1362], ["Al", "4c", 0, 0.25, 0.6341], ["Te", "4b", 0.25, 0.0091, 0], ["Se", "4a", 0.7447, 0, 0.25]], "relaxed_in": "r²SCAN", "starting_structure": "a calculated one from the Open Quantum Materials Database"}, "values": {"powder_d_pm_per_V": 8.93, "largest_d_with_pump_and_harmonic_polarised_alike_pm_per_V": 12.2, "light_polarised_for_that_d": "along [221]", "d_pm_per_V": {"d14": 10.6}, "refractive_indices_for_light_polarised": {"along a": 2.793, "along b": 2.808, "along c": 2.798}, "miller_ratio_pm_per_V": 0.028}, "ground_state": {"method": "r²SCAN", "program": "dft", "energy_above_hull_meV_per_atom": 26, "magnetic_order": "none"}, "run_times": {"this_property": ["r²SCAN DFPT Raman tensors and χ⁽²⁾ with their ground state (8 atoms, 4×4×4 k-mesh, 8×8×8 k-mesh for the density and further k-points of its own for the field's response): 4.9 min on 16 vCPUs (AMD EPYC)."]}}